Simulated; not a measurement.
{"formula": "Sr2YMg9", "space_group": "R-3m", "property": "plasma frequency and Fermi velocity", "method": {"name": "r²SCAN", "program": "The DFT code and BoltzTraP2 26.3.1", "known_error": "In our tests on 28 metals, its plasma frequencies missed the measured ones by 13% in the median and were mostly too high, most of all in the magnets Fe and FeSn, at 1.7 and 2.6 times the measured."}, "notes": ["BoltzTraP2 interpolated the bands from 3818 irreducible k-points. The sums over the Fermi surface are at 300 K, without spin–orbit coupling. The plasma frequency is Drude's, unscreened. All electrons are taken to have one mean free path λ, which isn't calculated. Correlations that make electrons heavier are left out."], "structure": {"cell": {"a": 6.229, "c": 29.966}, "sites": [["Sr", "6c", 0, 0, 0.1402], ["Y", "3a", 0, 0, 0], ["Mg", "3b", 0, 0, 0.5], ["Mg", "6c", 0, 0, 0.3336], ["Mg", "18h", 0.166, 0.834, 0.2531]], "relaxed_in": "r²SCAN", "starting_structure": "a calculated one from the Alexandria database"}, "values": {"plasma_frequency_eV": 4.14, "rms_fermi_velocity_1e5_m_per_s": 5.52, "resistivity_times_mean_free_path_1e-16_ohm_m2": 16.8, "lowest_plasma_frequency_eV": 4.02, "highest_plasma_frequency_eV": 4.37, "resistivity_times_mean_free_path_along_best_axis_1e-16_ohm_m2": 14.7, "resistivity_times_mean_free_path_along_worst_axis_1e-16_ohm_m2": 18.1}, "ground_state": {"method": "r²SCAN", "program": "dft", "energy_above_hull_meV_per_atom": 50, "magnetic_order": "none"}, "notes_on_the_results": {"notes": ["The plasma frequency is 4.02 eV in the ab plane and 4.37 along c, with a root mean square of 4.14. On their own k-mesh, these sums have 0.60 states per eV and atom at the Fermi level.", "The resistivity times λ is 18.1 × 10⁻¹⁶ Ω m² in the ab plane and 14.7 along c, with a harmonic mean of 16.8."]}, "run_times": {"this_property": ["r²SCAN single point with band energies, 12 runs (12 atoms, 196 k-points): from 8 s (bands at 35 k-points) to 95 s (bands at 1,909 k-points) on 16 vCPUs, summing to 5.7 min.", "BoltzTraP2, band interpolation and Boltzmann transport, 5 runs (12 atoms, 8 bands): from 3 s (35 irreducible k-points) to 16 s (1,248 irreducible k-points) on 4 vCPUs (AMD EPYC), summing to 37 s.", "BoltzTraP2, band interpolation and Boltzmann transport (12 atoms, 8 bands, 3,818 irreducible k-points): 2.1 min on 32 vCPUs (AMD EPYC).", "Together these used 2.7 vCPU-hours."]}}